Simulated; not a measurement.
{"formula": "Ba4P2O", "space_group": "Cmce", "property": "core-level shift in X-ray photoemission", "of": {"line": "O 1s", "reference": "IrO₂, in space group 136"}, "method": {"name": "r²SCAN without spin–orbit coupling, with a core electron taken out of one atom in a supercell of 56 atoms, and the valence electrons relaxed (ΔSCF). Our own script subtracts the reference crystal's result", "program": "VASP 6.6.1, with our DFT code and pydefect 0.10.1 for a charged supercell's images", "known_error": "In our tests on 16 lines of oxides with a gap, 11 shifts were 0.4 to 1.5 eV above the measured ones, by 1.1 on average, and the others, which were Ti's and those of the narrow-gap Bi₂O₂Se, were up to 0.8 below them."}, "notes": ["The hole leaves the supercell charged. The screening part includes a correction of +0.22 eV for its periodic images, with the electrons' permittivity of 6.6 to 7.6 that our DFT code gives in r²SCAN.", "Counted from the valence band's top, as the known error's measurements of such crystals are too, a shift tells as much of that top as of the atom's charge. Counted from the Fermi level, as most spectra are, the line would lie higher by up to that top's real distance from the conduction band. The top is r²SCAN's, whose error differs between kinds of state, so a small shift between two crystals with unlike tops may be the functional's.", "A positive shift is a higher binding energy than the reference's. The initial-state part is from the level's depth in the ground state, and the screening part is positive where the hole is screened less well than in the reference. Satellites, vibrations and surfaces are left out.", "The level's depth is from the crystal's own cell, and the screening part from two runs of the supercell with the same settings, with the hole and without. There the hole's atom is a species of its own, and the others may have softer PAW files.", "The reference was calculated at its measured structure.", "The remaining notes are on the crystal's structure and ground state.", "The gap in r²SCAN+rVV10 is typically 20 to 30% too narrow, by our tests."], "values": {"binding_energy_from_the_valence_band_top_eV": 528.42, "binding_energy_shift_eV": -1.58, "initial_state_part_eV": -2.52, "screening_part_eV": 0.94, "counted_from": "the valence band's top", "reference_counted_from": "the Fermi level"}, "structure": {"cell": {"a": 7.13, "b": 16.552, "c": 7.447}, "sites": [["Ba", "8e", 0.25, 0.0178, 0.25], ["Ba", "8f", 0, 0.1763, 0.9414], ["P", "8f", 0, 0.1351, 0.5214], ["O", "4a", 0, 0, 0]], "relaxed_in": "r²SCAN+rVV10", "starting_structure": "a calculated one from the Materials Project"}, "ground_state": {"method": "r²SCAN+rVV10", "program": "our DFT code", "energy_above_hull_meV_per_atom": 0, "magnetic_order": "none"}, "run_times": {"this_property": ["Our DFT code, r²SCAN DFPT permittivity and Born charges with their ground state (14 atoms, 48 k-points, 6×6×6 k-mesh for the density and further k-points of its own for the field's response): 75 s on 16 vCPUs (AMD EPYC).", "pydefect, image-charge correction: 1 s on 4 vCPUs (Intel Xeon).", "Its runs, timed or not, include those on its reference."]}}